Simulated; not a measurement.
{"formula": "Sc5IrCu4", "space_group": "P4/mmm", "property": "Bader charges", "method": {"name": "r²SCAN, with Bader's analysis of the density", "program": "our DFT code", "known_error": "In our tests on over 100 crystals, our DFT code's and VASP's mean charges of an element differed by 0.01 e in the median, and by about 0.3 e at most, in perchlorates, where our DFT code's match a calculation with all the electrons."}, "notes": ["Sites are numbered by element in the order of the structure's list, and are given only where an element's atoms differ by 0.05 e or more.", "A Bader charge is not an oxidation state: in a salt it's usually smaller, and in an alloy it also counts how the atoms share the space.", "Our own script averages the atoms' charges, and gives any maximum of the density on a bond between two like atoms of a non-metal or metalloid to those atoms.", "Electrons between the atoms, as in an electride, count as an atom's unless the density has a maximum there.", "The values leave out spin–orbit coupling."], "structure": {"cell": {"a": 3.21, "c": 16.368}, "sites": [["Sc", "1a", 0, 0, 0], ["Sc", "2g", 0, 0, 0.2001], ["Sc", "2g", 0, 0, 0.4009], ["Ir", "1d", 0.5, 0.5, 0.5], ["Cu", "2h", 0.5, 0.5, 0.0984], ["Cu", "2h", 0.5, 0.5, 0.3001]], "relaxed_in": "r²SCAN", "starting_structure": "a calculated one from the Alexandria database"}, "values": {"mean_charges_e": {"Sc": 1.53, "Ir": -1.89, "Cu": -1.44}, "charges_of_unlike_sites_e": {"Sc1": 1.49, "Sc2": 1.5, "Sc3": 1.58, "Cu1": -1.49, "Cu2": -1.39}, "mean_basin_volumes_Å3": {"Sc": 11.1, "Ir": 25.6, "Cu": 21.9}}, "ground_state": {"method": "r²SCAN", "program": "our DFT code", "energy_above_hull_meV_per_atom": 20, "magnetic_order": "none"}, "run_times": {"this_property": ["Our DFT code, r²SCAN single point with Bader charges (10 atoms, 484 k-points): 23 s on 4 vCPUs (AMD EPYC)."]}}